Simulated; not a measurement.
{"formula": "LiGeSbSe3", "space_group": "P3m1", "property": "Bader charges", "method": {"name": "r²SCAN, with Bader's analysis of the density", "program": "our DFT code", "known_error": "In our tests on over 100 crystals, our DFT code's and VASP's mean charges of an element differed by 0.01 e in the median, and by about 0.3 e at most, in perchlorates, where our DFT code's match a calculation with all the electrons."}, "notes": ["Sites are numbered by element in the order of the structure's list, and are given only where an element's atoms differ by 0.05 e or more.", "A Bader charge is not an oxidation state: in a salt it's usually smaller, and in an alloy it also counts how the atoms share the space.", "Our own script averages the atoms' charges, and gives any maximum of the density on a bond between two like atoms of a non-metal or metalloid to those atoms.", "The values leave out spin–orbit coupling.", "The remaining notes are on the crystal's structure and ground state.", "With spin–orbit coupling a gap in r²SCAN is usually too narrow, so it needn't be nearer the real one than the gap without."], "caution": "The crystal's structure or ground state is in some doubt; see the notes after the results.", "values": {"mean_charges_e": {"Li": 0.9, "Ge": 0.74, "Sb": 1.03, "Se": -0.89}, "charges_of_unlike_sites_e": {"Se1": -0.73, "Se2": -1.01, "Se3": -0.94}, "mean_basin_volumes_Å3": {"Li": 4.1, "Ge": 18.9, "Sb": 21.7, "Se": 31.6}}, "structure": {"cell": {"a": 4.007, "c": 10.026}, "sites": [["Li", "1a", 0, 0, 0], ["Ge", "1b", "1/3", "2/3", 0.3118], ["Sb", "1c", "2/3", "1/3", 0.6759], ["Se", "1a", 0, 0, 0.5093], ["Se", "1b", "1/3", "2/3", 0.8499], ["Se", "1c", "2/3", "1/3", 0.1741]], "relaxed_in": "r²SCAN", "starting_structure": "a calculated one, made by putting other elements into a structure from the Materials Project or the Crystallography Open Database and relaxing it with the learned potential PET-OMat"}, "ground_state": {"method": "r²SCAN", "program": "our DFT code", "energy_above_hull_meV_per_atom": 64, "magnetic_order": "none"}, "notes_on_the_results": {"notes": ["The remaining notes are on the crystal's structure and ground state.", "Without spin–orbit coupling, a narrow gap in r²SCAN of a compound of Sb, Te, Hg or Tl can be too wide as well as too narrow."]}, "run_times": {"this_property": ["Our DFT code, r²SCAN single point with Bader charges (6 atoms, 243 k-points): 14 s on 4 vCPUs (Intel Xeon)."]}}